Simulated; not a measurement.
{"formula": "Bi2O3", "space_group": "Pccn", "property": "point defect", "of": {"defect": "Sn on Bi's site"}, "method": {"name": "HSE06 supercell at one k-point, with the atoms held where r²SCAN left them after a search in PBEsol, and corrected for its size", "program": "VASP 6.6.1, with our DFT code for the band gap and the permittivities, and pydefect 0.10.1 for the correction", "known_error": "Twenty donors' levels were 0.13 eV from measured ones on average, but the eight deeper than 0.1 eV were 0.3 off and the worst 1.2."}, "notes": ["Charges from +1 to −1 were calculated, in a supercell of 80 atoms whose images lie 11.2 Å apart. There, at one mean-value k-point, away from Γ, VASP relaxed eight defect structures with PBEsol, and then, with r²SCAN, the best at each charge that the defect held. A relaxation stops, often at its first step in the second functional, once it is predicted to gain under 4 meV more in the first or 8 meV in the second, and that gain is counted. One that runs out of steps may have up to 50 meV left. The size correction (after Kumagai and Oba) uses a static permittivity of 15 to 63 by axis.", "Only the nearest neighbours are listed, so longer bonds may be left out.", "In such a compound of Bi, HSE06's gap may be too wide as well as too narrow, and the levels' depths err with it."], "caution": "Some of these results are doubtful; see the notes after them.", "values": {"host_band_gap_eV": 3.27, "stable_charges": [1, -1], "transition_levels": [{"charges": "+1/-1", "above_valence_band_eV": 1.93, "below_conduction_band_eV": 1.34}]}, "structure": {"cell": {"a": 5.118, "b": 12.689, "c": 5.602}, "sites": [["Bi", "8e", 0.0418, 0.1261, 0.1823], ["O", "4c", 0.25, 0.25, 0.4902], ["O", "8e", 0.1256, 0.0575, 0.8343]], "relaxed_in": "r²SCAN", "starting_structure": "a measured one from the Crystallography Open Database"}, "ground_state": {"method": "r²SCAN", "program": "our DFT code", "energy_above_hull_meV_per_atom": 0, "magnetic_order": "none"}, "notes_on_the_results": {"notes": ["VASP then ran HSE06 on three of the defect's structures and on the perfect cell, with the atoms held. Those are the states that were stable in r²SCAN or might become so, and the hybrid hasn't tested any other charge. The valence-band top is the perfect cell's highest level, moved by r²SCAN's step from its k-point to the true top, and the gap of 3.3 eV is HSE06's by our DFT code. These values leave out spin–orbit coupling, which narrows the ground state's gap by 0.09 eV.", "As the Fermi level rises through the gap, the defect's charge goes from +1 to −1. (+1/−1) lies 1.93 eV above the valence-band top and 1.34 eV below the conduction-band bottom. It takes more than one electron at once (negative U), and there the charge 0 lies 0.30 eV higher.", "Counting from the valence-band top, the study from r²SCAN's energies, in the same gap, has (+1/−1) at 1.86 eV.", "At a charge of −1, it has 4 O at 2.11 to 2.51 Å, where Bi had 4 O at 2.09 to 2.48 Å. At a charge of +1, it has 5 O at 1.99 to 2.14 Å, where Bi had 4 O at 2.09 to 2.48 Å, and lies 0.4 Å off the site, and one O atom has moved 1.3 Å off its site.", "Another form of this crystal is 3 meV per atom lower, so this one may be unstable to a distortion that this supercell can't hold.", "The remaining notes are on the crystal's structure and ground state.", "Without spin–orbit coupling, a wide gap in r²SCAN of an oxide of Bi is typically within about 10% of the measured edge of absorption."]}, "run_times": {"this_property": ["Our DFT code, r²SCAN single point (20 atoms, 24 k-points): 14 s on 4 vCPUs (AMD EPYC).", "Our DFT code, HSE06 single point (20 atoms, 24 k-points): 51 s on 16 vCPUs (AMD EPYC).", "Our DFT code, r²SCAN single point with band energies (20 atoms, 64 k-points, bands at 4 k-points): 18 s on 4 vCPUs (AMD EPYC).", "Our DFT code, r²SCAN DFPT Γ-point phonons, permittivity and Born charges with their ground state (20 atoms, 48 k-points, further k-points of its own for the field's response): 1.7 min on 16 vCPUs (AMD EPYC).", "Our DFT code, r²SCAN DFPT Γ-point phonons with their ground state (20 atoms, 168 k-points): 2.4 min on 16 vCPUs (AMD EPYC).", "pydefect, finite-size charge corrections, 9 runs: 2 to 3 s each on 4 vCPUs, summing to 20 s.", "Its runs, timed or not, include those on the perfect crystal, and the semilocal search for the defect's structures."]}}